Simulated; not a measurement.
{"formula": "NaYbS2", "space_group": "R-3m", "property": "relaxed structure and ground state", "method": {"name": "revPBE+D3", "program": "dft", "in_general": "The crystal is relaxed with density functional theory in a plane-wave PAW code, using revPBE+D3, with spin. That is revPBE, a GGA functional, with the D3(BJ) correction for dispersion forces. DFT starts from a learned potential's guess (PET-MAD or PET-OMat) where that lies near the starting structure, and from the starting structure too where the guess goes far. A few collinear magnetic orders are tried wherever a moment survives, and the relaxation keeps the starting symmetry unless such an order lowers it. All this is at 0 K, for perfectly ordered crystals, without zero-point energy, spin–orbit coupling or a Hubbard U.", "caveats": ["The ground state's runs didn't search the filling of the open d or f shell, so a state of lower energy, perhaps with a gap, may have been missed."]}, "notes": ["Yb's 4f electrons are in the valence. Functionals often place such levels poorly, and we haven't tested revPBE+D3 on them."], "caution": "Some of these results are doubtful; see the notes after them.", "values": {"volume_Å3_per_atom": 21.04, "density_g_per_cm3": 5.13, "formation_energy_eV_per_atom": -1.711, "band_gap_eV": 0.0, "magnetic_order": "antiferromagnetic", "net_spin_moment_μB_per_formula_unit": 0.0, "largest_atomic_spin_moment_μB": 0.53}, "structure": {"cell": {"a": 3.889, "c": 19.277}, "sites": [["Na", "3a", 0, 0, 0], ["Yb", "3b", 0, 0, 0.5], ["S", "6c", 0, 0, 0.2439]], "relaxed_in": "revPBE+D3", "starting_structure": "a measured one from the Crystallography Open Database", "before_relaxation": {"space_group": "R-3m", "cell": {"a": 3.901, "c": 19.736}, "sites": [["Na", "3a", 0, 0, 0], ["Yb", "3b", 0, 0, 0.5], ["S", "6c", 0, 0, 0.2428]]}}, "measured": ["Measured at 293 K: a = 3.901 Å and c = 19.736 Å (Schleid and Lissner, European Journal of Solid State and Inorganic Chemistry 30, 829, 1993; COD 4030532). The relaxed volume is 2.9% smaller. In the measured cell, the relaxed fractional coordinates put every atom within 0.03 Å of its measured place."], "notes_on_the_results": {"notes": ["Relaxed NaYbS₂: space group R-3m, 4 atoms in the primitive cell, 21.04 Å³ per atom, 5.13 g/cm³", "Neighbours: Na has 6 S at 2.83 Å [NaS₆ octahedron, angles 87 to 93°]. Yb has 6 S at 2.69 Å [YbS₆ octahedron]. S has 3 Yb at 2.69 Å and 3 Na at 2.83 Å. The shortest Na–Na distance is 3.89 Å, Yb–Yb 3.89 Å and Na–Yb 3.92 Å.", "Formation energy: −1.711 eV per atom, from bcc Na (space group Im-3m), fcc Yb (space group Fm-3m) and orthorhombic S₈ (space group Fddd).", "Magnetism: undecided, since the lowest states are too close to rank with confidence. One has a net moment of 0.7 μB per formula unit, and the results here are for another, which is antiferromagnetic, with no net moment. Spins are parallel out to 6.74 Å, and opposed in all of the Yb–Yb pairs at 6.81 Å and in none at 7.78 Å. The spins form alternating (001) layers, 6.4 Å apart. The moments within atomic spheres, whose radii are about 0.4 of each atom's shortest bond and so grow with it, are Yb ±0.53, S ±0.08 μB.", "This is the lowest state found from 11 collinear starts. On the structure relaxed from parallel spins, rougher runs with fewer k-points give the states these energies in meV per Yb, by the share of Yb–Yb pairs that are opposed: this order (none at 3.89 Å, none at 6.74 Å and all at 6.81 Å), −1.4; parallel, 0; 2/3 at 3.89 Å, 2/3 at 6.74 Å and 2/3 at 6.81 Å, +2.7; 2/3 at 3.89 Å, 2/3 at 6.74 Å and 1/3 at 6.81 Å, +2.8. With the full k-points, and relaxed only where that promised a gain, this state lies 1.6 meV per Yb below parallel spins. Relaxing this order promised next to no gain, so its structure is the one to which the parallel start relaxed. The list leaves out further states, from +4.8 up.", "Band gap (revPBE+D3): none, so it is a metal. The density of states at the Fermi level, averaged over about 0.1 eV, is 1.29 per eV per atom."]}, "run_times": {"this_calculation": ["revPBE+D3 single point, 16 runs: from 4 s (4 atoms, 400 k-points, light settings) to 74 s (8 atoms, 100 k-points, spin-polarised, light settings) on 4 vCPUs, summing to 6.4 min.", "revPBE+D3 single point, 3 runs (spin-polarised): from 9 s (16 atoms, 128 k-points, light settings) to 29 s (8 atoms, 1,568 k-points) on 16 vCPUs, summing to 56 s.", "revPBE+D3 relaxation (4 atoms, 500 k-points, spin-polarised, 7 steps): 67 s on 4 vCPUs (AMD EPYC).", "revPBE+D3 relaxation, 2 runs (4 atoms, spin-polarised, 5 steps): 51 s (2,916 k-points) and 55 s (3,136 k-points) on 16 vCPUs (AMD EPYC).", "revPBE+D3 single point with band energies (8 atoms, 1,568 k-points, bands at 160 k-points, spin-polarised): 17 s on 16 vCPUs (AMD EPYC).", "s-dftd3, D3 dispersion energies at several volumes (4 atoms): 1 s on 4 vCPUs (Intel Xeon).", "Together these used 78 vCPU-minutes."]}}